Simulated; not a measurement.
{"formula": "C10H10ClN3O2S", "space_group": "P-1", "property": "electric field gradients and quadrupole couplings", "method": {"name": "r²SCAN+rVV10", "program": "dft", "known_error": "In our tests on 74 crystals, 83 quadrupole couplings of various elements lay typically 10% from the measured ones, and within 25% four times in five, though small ones can be far off."}, "notes": ["The gradients are for atoms at rest. Vzz is the tensor's principal value of largest size. A coupling is the size of eQVzz/h, for the isotope's tabulated quadrupole moment Q (Stone, IAEA, INDC(NDS)-0833, 2021). A site's number counts its element's sites in the structure's order.", "Our tests had no ²H, and no ¹⁴N in a molecule. Where water or a CH₃, NH₃ or NH₄ group turns, a measured coupling is an average, and can be far smaller."], "caution": "Some of these results are doubtful; see the notes after them.", "values": {"sites": {"C1": {"Vzz_1e21_V_per_m2": 2.79, "asymmetry": 0.28}, "C2": {"Vzz_1e21_V_per_m2": 2.67, "asymmetry": 0.38}, "C3": {"Vzz_1e21_V_per_m2": 2.65, "asymmetry": 0.97}, "C4": {"Vzz_1e21_V_per_m2": 3.38, "asymmetry": 0.36}, "C5": {"Vzz_1e21_V_per_m2": -2.25, "asymmetry": 0.9}, "C6": {"Vzz_1e21_V_per_m2": 2.56, "asymmetry": 0.37}, "C7": {"Vzz_1e21_V_per_m2": 5.02, "asymmetry": 0.29}, "C8": {"Vzz_1e21_V_per_m2": 3.17, "asymmetry": 0.14}, "C9": {"Vzz_1e21_V_per_m2": -2.57, "asymmetry": 0.13}, "C10": {"Vzz_1e21_V_per_m2": -1.6, "asymmetry": 0.29}, "H1": {"Vzz_1e21_V_per_m2": 2.72, "asymmetry": 0.09, "isotope": "2H", "quadrupole_coupling_size_MHz": 0.188, "highest_NQR_line_MHz": 0.145}, "H2": {"Vzz_1e21_V_per_m2": 2.67, "asymmetry": 0.07, "isotope": "2H", "quadrupole_coupling_size_MHz": 0.184, "highest_NQR_line_MHz": 0.141}, "H3": {"Vzz_1e21_V_per_m2": 2.62, "asymmetry": 0.06, "isotope": "2H", "quadrupole_coupling_size_MHz": 0.181, "highest_NQR_line_MHz": 0.139}, "H4": {"Vzz_1e21_V_per_m2": 2.85, "asymmetry": 0.05, "isotope": "2H", "quadrupole_coupling_size_MHz": 0.197, "highest_NQR_line_MHz": 0.15}, "H5": {"Vzz_1e21_V_per_m2": 2.7, "asymmetry": 0.05, "isotope": "2H", "quadrupole_coupling_size_MHz": 0.187, "highest_NQR_line_MHz": 0.142}, "H6": {"Vzz_1e21_V_per_m2": 2.81, "asymmetry": 0.05, "isotope": "2H", "quadrupole_coupling_size_MHz": 0.194, "highest_NQR_line_MHz": 0.148}, "H7": {"Vzz_1e21_V_per_m2": 2.81, "asymmetry": 0.04, "isotope": "2H", "quadrupole_coupling_size_MHz": 0.194, "highest_NQR_line_MHz": 0.148}, "H8": {"Vzz_1e21_V_per_m2": 2.79, "asymmetry": 0.05, "isotope": "2H", "quadrupole_coupling_size_MHz": 0.193, "highest_NQR_line_MHz": 0.147}, "H9": {"Vzz_1e21_V_per_m2": 2.81, "asymmetry": 0.05, "isotope": "2H", "quadrupole_coupling_size_MHz": 0.194, "highest_NQR_line_MHz": 0.148}, "H10": {"Vzz_1e21_V_per_m2": 2.67, "asymmetry": 0.05, "isotope": "2H", "quadrupole_coupling_size_MHz": 0.185, "highest_NQR_line_MHz": 0.141}, "O1": {"Vzz_1e21_V_per_m2": -22.0, "asymmetry": 0.71, "isotope": "17O", "quadrupole_coupling_size_MHz": 13.6, "highest_NQR_line_MHz": 3.78}, "O2": {"Vzz_1e21_V_per_m2": -21.5, "asymmetry": 0.77, "isotope": "17O", "quadrupole_coupling_size_MHz": 13.3, "highest_NQR_line_MHz": 3.66}, "N1": {"Vzz_1e21_V_per_m2": -2.43, "asymmetry": 0.22, "isotope": "14N", "quadrupole_coupling_size_MHz": 1.2, "highest_NQR_line_MHz": 0.969}, "N2": {"Vzz_1e21_V_per_m2": -7.18, "asymmetry": 0.44, "isotope": "14N", "quadrupole_coupling_size_MHz": 3.55, "highest_NQR_line_MHz": 3.05}, "N3": {"Vzz_1e21_V_per_m2": -7.6, "asymmetry": 0.03, "isotope": "14N", "quadrupole_coupling_size_MHz": 3.76, "highest_NQR_line_MHz": 2.85}, "S": {"Vzz_1e21_V_per_m2": -22.7, "asymmetry": 0.83, "isotope": "33S", "quadrupole_coupling_size_MHz": 38.0, "highest_NQR_line_MHz": 21.1}, "Cl": {"Vzz_1e21_V_per_m2": 34.5, "asymmetry": 0.03, "Vzz_axis": "towards a neighbouring C", "isotope": "35Cl", "quadrupole_coupling_size_MHz": 68.1, "highest_NQR_line_MHz": 34.0}}}, "structure": {"cell": {"a": 4.941, "b": 9.318, "c": 12.421, "alpha": 80.92, "beta": 80.25, "gamma": 81.87}, "sites": [["C", "2i", 0.0011, 0.0604, 0.1605], ["C", "2i", 0.0515, 0.8679, 0.7473], ["C", "2i", 0.1174, 0.0942, 0.3354], ["C", "2i", 0.2255, 0.2871, 0.724], ["C", "2i", 0.2259, 0.9509, 0.1535], ["C", "2i", 0.3394, 0.9837, 0.3326], ["C", "2i", 0.373, 0.3825, 0.628], ["C", "2i", 0.4232, 0.3312, 0.0829], ["C", "2i", 0.3873, 0.9137, 0.2402], ["C", "2i", 0.4608, 0.2194, 0.8935], ["H", "2i", 0.0752, 0.3528, 0.7767], ["H", "2i", 0.1234, 0.9115, 0.9056], ["H", "2i", 0.1124, 0.2171, 0.6894], ["H", "2i", 0.2205, 0.7811, 0.7374], ["H", "2i", 0.2228, 0.4565, 0.5849], ["H", "2i", 0.3117, 0.4137, 0.1323], ["H", "2i", 0.4164, 0.2227, 0.1299], ["H", "2i", 0.3641, 0.6459, 0.944], ["H", "2i", 0.4626, 0.958, 0.3987], ["H", "2i", 0.5106, 0.3186, 0.5705], ["O", "2i", 0.1302, 0.7263, 0.5674], ["O", "2i", 0.202, 0.135, 0.5042], ["N", "2i", 0.0593, 0.1727, 0.4297], ["N", "2i", 0.3256, 0.8662, 0.0714], ["N", "2i", 0.413, 0.1967, 0.7921], ["S", "2i", 0.2459, 0.3462, 0.9658], ["Cl", "2i", 0.4114, 0.5049, 0.3266]], "relaxed_in": "r²SCAN+rVV10", "starting_structure": "a measured one from the Crystallography Open Database"}, "ground_state": {"method": "r²SCAN+rVV10", "program": "dft", "energy_above_hull_meV_per_atom": 357, "magnetic_order": "none"}, "notes_on_the_results": {"notes": ["By Löwdin's projections, Cl's p orbital along the axis of Vzz holds 1.31 electrons, and the two across it 1.96 each on average. These counts move charge from anions to cations, so they compare only between sites with like neighbours, and to about 0.03 electron. In our tests such counts followed large changes of a gradient, but not always those of about 10%.", "Where the asymmetry is near 1, Vzz's sign and axis say little.", "The remaining notes are on the crystal's structure and ground state.", "Its volume ends 7% smaller and its cell's b ends 9% shorter than in the measured structure from which it began. The calculation leaves out thermal and zero-point expansion.", "In our tests on crystals of molecules, so narrow a gap in r²SCAN+rVV10 was typically 25 to 40% narrower than HSE06's, which may itself be too narrow."]}, "run_times": {"this_property": ["r²SCAN+rVV10 single point with electric field gradients (54 atoms, 80 k-points): 34 s on 16 vCPUs (Intel Xeon).", "r²SCAN+rVV10 single point (54 atoms, 80 k-points): 38 s on 16 vCPUs (Intel Xeon).", "Together these used 19 vCPU-minutes."]}}